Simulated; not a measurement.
{"material": "Pd(001) on Sc₂Si₂O₇(110) (thortveitite structure)", "family": "metal films on oxides and halides", "design": {"metal": "Pd(001)", "substrate": "Sc2Si2O7(110)"}, "interface": "Pd(001) on Sc₂Si₂O₇(110) (thortveitite structure)", "metal_structure": "fcc", "model": "A clean film on a clean face, at 0 K. It is strained to a common cell with at least six of its atoms to a layer, and never to a smaller one or a multiple of that, even where the two lattices match, so it usually meets the face at many different sites. The work of adhesion is the work to part them, or twice the metal's surface energy if that is less. The contact angle follows from it by the Young–Dupré equation.", "method": "r²SCAN+rVV10 with PAW at 450 eV, in the DFT code. The learned potential PET-MAD searched for the face's reconstruction and the film's placing, and DFT relaxed the lowest that it found, with the ceramic's lower half held and the film's outer layers rigid. There is no dipole correction. Each material's crystal and surface energy, and an insulator's band edges, were calculated once beforehand, and aren't among this design's timed runs.", "check_against_measurements": {"summary": "The work of adhesion was compared with published wetting, mostly read at second hand (Harding 1970, Ogino 1973, Li 1992, Gladkikh 2015, and others). Nearly all is of liquid drops, whose works were divided by 0.78, the median ratio of the liquids' measured tensions to the calculated surface energies. On 46 pairs, changes were 0.73 J/m² off, against 0.84 for predicting none, but changes of substrate alone were no better than predicting none, and Fe, Co and Ni on silica came out about 1 J/m² too low. So the least change is supported only for a change of metal. A single contact angle, fitted to all pairs, does better, at 0.60. Pairs that reacted in the laboratory were left out, though some are allowed here, such as Ti on MgO. The angle was not scored, and the height and the barrier are unchecked. Three pairs that were found later, on Y₂O₃ and BaTiO₃, were missed by 0.4 to 0.6 J/m², and leave those figures nearly as they are. Only 16 of the listed crystals were compared, so the rest are unchecked, as are films of Sb, Bi and compounds.", "properties": {"work of adhesion": {"bar": "missed, with an error in a change of 0.73 J/m² where at most 0.45 was allowed, and 73% of signs right where 80% were needed", "least_change_taken_as_resolved": "0.8 J/m²"}}, "failed": {"a work of adhesion's change between two substrates": "an error in a change of 0.68 J/m², against a bar of 0.45 and 0.60 for predicting no change"}}, "work_of_adhesion_J_per_m2": 1.04, "work_to_part_J_per_m2": 1.04, "work_to_part_before_sides_relax_J_per_m2": 1.2, "work_to_part_by_PET_MAD_J_per_m2": 0.63, "given_back_as_sides_relax_J_per_m2": {"film": 0.03, "ceramic": 0.13}, "contact_angle_degrees": 120, "metal_surface_energy_J_per_m2": 2.1, "ceramic_surface_energy_mean_of_both_faces_J_per_m2": 1.24, "first_layer_above_highest_ceramic_atom_angstrom": 1.93, "first_layer_to_nearest_ceramic_atom": {"Pd–O": {"least_angstrom": 2.19, "mean_angstrom": 2.49, "film_atoms": 10, "film_atoms_near_the_least": 6, "near_means_within_angstrom": 0.35}, "Pd–Sc": {"least_angstrom": 2.66, "mean_angstrom": 3.17, "film_atoms": 10, "film_atoms_near_the_least": 5, "near_means_within_angstrom": 0.35}, "Pd–Si": {"least_angstrom": 3.13, "mean_angstrom": 3.53, "film_atoms": 10, "film_atoms_near_the_least": 5, "near_means_within_angstrom": 0.35}}, "in_the_top_angstrom_of_a_cell_of_the_bare_face": "2 O, 1 Sc and 1 Si", "area_angstrom2": 74.3, "film_principal_strains": [0.0257, -0.0438], "angle_as_laid_between_film_shortest_in_plane_bond_and_face_shortest_repeat_degrees": 11.0, "k_mesh": [5, 2, 1], "electron_barrier_with_HSE06_edges_eV": 2.5, "ceramic_HSE06_gap_on_its_mesh_eV": 6.42, "barrier_range_over_the_middle_atoms_eV": 0.3, "barrier_definition": "The bulk's HSE06 conduction edge, lined up on the electrostatic potential at the slab's middle atoms, less the slab's r²SCAN+rVV10 Fermi level. The range is the span of those atoms' line-ups. That span is between single sites of a thin, relaxed slab, and isn't the mean's error. In 173 test designs the innermost atoms alone moved the mean by at most about 0.25 eV.", "bulk_HSE06_and_r2SCAN_edges_seconds_on_16_CPUs": 15, "crystals": ["Sc₂Si₂O₇ is indexed in C2/m, with a = 6.503 Å, b = 8.477 Å, c = 4.677 Å, β = 102.8°, as DFT relaxed it. It started from the Crystallography Open Database's entry 1528085, which PET-MAD relaxed first."], "structure_relaxed_by_PET_MAD": {"cell_angstrom": [[-0.718, 5.293, 0.0], [-14.03, 0.0, 0.0], [0.0, 0.0, 28.194]], "elements": ["O", "O", "O", "O", "O", "O", "Sc", "Sc", "Sc", "Si", "Si", "Si", "O", "O", "O", "O", "O", "O", "O", "O", "O", "Si", "Si", "Si", "Sc", "Sc", "Sc", "O", "O", "O", "O", "O", "O", "O", "O", "O", "O", "O", "O", "Sc", "Sc", "Sc", "Si", "Si", "Si", "O", "O", "O", "O", "O", "O", "O", "O", "O", "Si", "Si", "Si", "Sc", "Sc", "Sc", "O", "O", "O", "O", "O", "O", "Pd", "Pd", "Pd", "Pd", "Pd", "Pd", "Pd", "Pd", "Pd", "Pd", "Pd", "Pd", "Pd", "Pd", "Pd", "Pd", "Pd", "Pd", "Pd", "Pd", "Pd", "Pd", "Pd", "Pd", "Pd", "Pd", "Pd", "Pd", "Pd", "Pd", "Pd", "Pd", "Pd", "Pd", "Pd", "Pd", "Pd", "Pd", "Pd", "Pd"], "positions_angstrom": [[-7.572, 2.841, 5.71], [-2.895, 2.841, 5.71], [-12.248, 2.841, 5.71], [-4.588, 0.569, 5.5], [-13.941, 0.569, 5.5], [-9.265, 0.569, 5.5], [-6.718, 4.608, 6.15], [-2.041, 4.608, 6.15], [-11.395, 4.608, 6.15], [-8.347, 1.584, 6.372], [-3.671, 1.584, 6.372], [-13.024, 1.584, 6.372], [-7.261, 0.571, 7.137], [-2.584, 0.571, 7.137], [-11.938, 0.571, 7.137], [-9.28, 2.179, 7.575], [-4.604, 2.179, 7.575], [-13.957, 2.179, 7.575], [-6.113, 4.307, 8.031], [-1.436, 4.307, 8.031], [-10.79, 4.307, 8.031], [-5.221, 3.122, 8.72], [-0.545, 3.122, 8.72], [-9.898, 3.122, 8.72], [-6.827, 0.227, 9.165], [-2.15, 0.227, 9.165], [-11.504, 0.227, 9.165], [-8.7, 3.803, 9.593], [-4.024, 3.803, 9.593], [-13.377, 3.803, 9.593], [-6.17, 2.132, 9.595], [-1.494, 2.132, 9.595], [-10.847, 2.132, 9.595], [-8.212, 0.982, 10.565], [-3.538, 0.972, 10.666], [-12.894, 0.978, 10.565], [-6.433, 4.64, 10.754], [-1.766, 4.65, 10.771], [-11.131, 4.667, 10.784], [-7.578, 2.909, 11.077], [-2.882, 2.895, 11.104], [-12.252, 2.9, 11.082], [-9.846, 5.331, 11.525], [-5.173, 5.263, 11.572], [-14.519, 5.316, 11.526], [-8.968, 4.18, 12.27], [-4.275, 4.102, 12.296], [-13.642, 4.174, 12.292], [-5.084, 0.884, 12.752], [-0.322, 1.085, 12.611], [-9.65, 1.124, 12.61], [-7.028, 2.665, 13.09], [-2.42, 2.508, 13.151], [-11.797, 2.547, 13.092], [-6.046, 1.585, 13.84], [-1.271, 1.55, 13.835], [-10.646, 1.608, 13.789], [-8.298, 3.865, 14.19], [-3.612, 3.768, 14.234], [-12.95, 3.854, 14.199], [-9.802, 2.631, 14.725], [-5.086, 2.47, 14.804], [-0.371, 2.523, 14.77], [-6.948, 0.459, 14.566], [-1.914, 0.222, 14.502], [-11.263, 0.305, 14.513], [-5.188, 4.156, 16.77], [-5.441, 6.784, 16.753], [-8.269, 6.274, 16.708], [-10.992, 5.674, 16.724], [-13.747, 5.161, 16.791], [-16.469, 4.818, 16.675], [-7.879, 3.623, 16.847], [-10.642, 3.059, 16.706], [-14.053, 7.8, 16.731], [-16.867, 7.475, 16.785], [-3.613, 3.152, 18.769], [-4.004, 5.784, 18.74], [-6.719, 5.218, 18.766], [-9.475, 4.675, 18.76], [-12.162, 4.097, 18.724], [-14.932, 3.67, 18.744], [-7.052, 7.849, 18.776], [-9.796, 7.301, 18.736], [-12.549, 6.764, 18.746], [-15.298, 6.308, 18.774], [-5.172, 4.16, 20.748], [-5.532, 6.807, 20.748], [-8.266, 6.278, 20.748], [-11.0, 5.748, 20.748], [-13.734, 5.219, 20.748], [-16.468, 4.69, 20.748], [-7.907, 3.631, 20.748], [-10.641, 3.102, 20.748], [-14.093, 7.866, 20.748], [-16.827, 7.336, 20.748], [-3.626, 3.102, 22.694], [-3.985, 5.748, 22.694], [-6.719, 5.219, 22.694], [-9.453, 4.69, 22.694], [-12.187, 4.16, 22.694], [-14.922, 3.631, 22.694], [-7.078, 7.866, 22.694], [-9.812, 7.336, 22.694], [-12.546, 6.807, 22.694], [-15.281, 6.278, 22.694]]}, "structure_relaxed_by_DFT": {"cell_angstrom": [[-0.718, 5.293, 0.0], [-14.03, 0.0, 0.0], [0.0, 0.0, 28.194]], "elements": ["O", "O", "O", "O", "O", "O", "Sc", "Sc", "Sc", "Si", "Si", "Si", "O", "O", "O", "O", "O", "O", "O", "O", "O", "Si", "Si", "Si", "Sc", "Sc", "Sc", "O", "O", "O", "O", "O", "O", "O", "O", "O", "O", "O", "O", "Sc", "Sc", "Sc", "Si", "Si", "Si", "O", "O", "O", "O", "O", "O", "O", "O", "O", "Si", "Si", "Si", "Sc", "Sc", "Sc", "O", "O", "O", "O", "O", "O", "Pd", "Pd", "Pd", "Pd", "Pd", "Pd", "Pd", "Pd", "Pd", "Pd", "Pd", "Pd", "Pd", "Pd", "Pd", "Pd", "Pd", "Pd", "Pd", "Pd", "Pd", "Pd", "Pd", "Pd", "Pd", "Pd", "Pd", "Pd", "Pd", "Pd", "Pd", "Pd", "Pd", "Pd", "Pd", "Pd", "Pd", "Pd", "Pd", "Pd"], "positions_angstrom": [[-7.572, 2.841, 5.71], [-2.895, 2.841, 5.71], [-12.248, 2.841, 5.71], [-4.588, 0.569, 5.5], [-13.941, 0.569, 5.5], [-9.265, 0.569, 5.5], [-6.718, 4.608, 6.15], [-2.041, 4.608, 6.15], [-11.395, 4.608, 6.15], [-8.347, 1.584, 6.372], [-3.671, 1.584, 6.372], [-13.024, 1.584, 6.372], [-7.261, 0.571, 7.137], [-2.584, 0.571, 7.137], [-11.938, 0.571, 7.137], [-9.28, 2.179, 7.575], [-4.604, 2.179, 7.575], [-13.957, 2.179, 7.575], [-6.113, 4.307, 8.031], [-1.436, 4.307, 8.031], [-10.79, 4.307, 8.031], [-5.221, 3.122, 8.72], [-0.545, 3.122, 8.72], [-9.898, 3.122, 8.72], [-6.827, 0.227, 9.165], [-2.15, 0.227, 9.165], [-11.504, 0.227, 9.165], [-8.7, 3.803, 9.593], [-4.024, 3.803, 9.593], [-13.377, 3.803, 9.593], [-6.17, 2.132, 9.595], [-1.494, 2.132, 9.595], [-10.847, 2.132, 9.595], [-8.214, 0.987, 10.523], [-3.541, 0.973, 10.633], [-12.894, 0.978, 10.531], [-6.436, 4.639, 10.74], [-1.766, 4.65, 10.755], [-11.135, 4.671, 10.77], [-7.592, 2.913, 11.086], [-2.89, 2.898, 11.101], [-12.261, 2.9, 11.087], [-9.849, 5.35, 11.5], [-5.182, 5.279, 11.556], [-14.517, 5.323, 11.505], [-8.974, 4.212, 12.258], [-4.283, 4.125, 12.286], [-13.639, 4.194, 12.282], [-5.098, 0.949, 12.692], [-0.314, 1.136, 12.548], [-9.637, 1.204, 12.535], [-7.026, 2.724, 13.082], [-2.422, 2.521, 13.116], [-11.817, 2.548, 13.08], [-6.041, 1.633, 13.807], [-1.26, 1.567, 13.784], [-10.63, 1.633, 13.741], [-8.303, 3.914, 14.194], [-3.59, 3.787, 14.219], [-12.942, 3.875, 14.204], [-9.806, 2.666, 14.677], [-5.058, 2.493, 14.768], [-0.373, 2.538, 14.725], [-6.954, 0.511, 14.519], [-1.886, 0.238, 14.447], [-11.19, 0.298, 14.445], [-5.194, 4.137, 16.705], [-5.457, 6.757, 16.722], [-8.302, 6.244, 16.654], [-11.015, 5.675, 16.682], [-13.754, 5.169, 16.737], [-16.483, 4.782, 16.644], [-7.876, 3.603, 16.797], [-10.648, 3.064, 16.659], [-14.053, 7.809, 16.681], [-16.885, 7.443, 16.731], [-3.618, 3.121, 18.701], [-4.003, 5.749, 18.689], [-6.711, 5.21, 18.691], [-9.475, 4.673, 18.691], [-12.172, 4.105, 18.668], [-14.933, 3.643, 18.676], [-7.064, 7.828, 18.704], [-9.809, 7.294, 18.67], [-12.548, 6.776, 18.683], [-15.298, 6.284, 18.695], [-5.172, 4.147, 20.65], [-5.532, 6.793, 20.65], [-8.266, 6.264, 20.65], [-11.0, 5.735, 20.65], [-13.734, 5.205, 20.65], [-16.468, 4.676, 20.65], [-7.907, 3.617, 20.65], [-10.641, 3.088, 20.65], [-14.093, 7.852, 20.65], [-16.827, 7.323, 20.65], [-3.626, 3.088, 22.596], [-3.985, 5.735, 22.596], [-6.719, 5.205, 22.596], [-9.453, 4.676, 22.596], [-12.187, 4.147, 22.596], [-14.922, 3.617, 22.596], [-7.078, 7.852, 22.596], [-9.812, 7.323, 22.596], [-12.546, 6.793, 22.596], [-15.281, 6.264, 22.596]]}, "run_times": ["search of a film's placings with PET-MAD (106 atoms): 113 s on 16 vCPUs (AMD EPYC).", "r²SCAN+rVV10 relaxation of a slab, 5 runs (40 to 106 atoms): 41 to 213 s each on 16 vCPUs (AMD EPYC, Intel Xeon).", "r²SCAN+rVV10 levels of a slab (106 atoms): 70 s on 16 vCPUs (AMD EPYC)."]}